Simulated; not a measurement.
{"what": "the F 1s, Ti 2p and C 1s XPS lines at a defect", "defect": "F in place of C", "place": "2.1 Å inside the electrode from interface 1", "stack": "monoclinic HfO₂(001) between Ti₃AlC(001) electrodes", "series": ["XPS lines: The electrode's outermost C site at interface 1, in a stack of monoclinic HfO₂(001) between Ti₃AlC(001) electrodes, by what takes it"], "model": "The clean cell has 276 atoms and an area of 132 Å², with sides of 11.5 and 11.6 Å. It repeats the electrode and the oxide with no vacuum, so it's a shorted capacitor with two interfaces, whose outer planes of metal are 18.8 Å apart. The electrode is 5 atomic planes of cubic antiperovskite Ti₃AlC(001), ending in its planes of Ti and Al, as a stand-in for TiAlC. It's strained by −1.7% and −3.0% in the plane, to fit the oxide, which has r²SCAN's lattice. The oxide has its exact formula, with no further oxygen for the electrode. From interface 1 to 2, its planes of 10 cations have 10, 20, 20, 20, 20, 20 and 10 O atoms before, between and after them. The learned potential PET-MAD annealed its faces from 2200 K, with springs that kept the electrode whole and the layers from mixing. r²SCAN took the lowest of 2 such stacks, tried 14 local disturbances on it (none of the last round lowered it by over 0.06 eV), and relaxed its atoms and period. It is one model, and a real interface has many structures.", "method": "XPS binding energies by ΔSCF in VASP 6.6.1, with plane waves to 420 eV and PAW potentials, in the meta-GGA r²SCAN, the meta-GGA LAK and the GGA PBEsol, each self-consistent. A binding energy is the total energy with one core electron taken from one atom, less the ground state's, with the atoms held. The valence electrons relax about the hole. The hole is spherical and has no spin, and the other core electrons are frozen, so there are no multiplets, spin–orbit splittings, satellites or widths. The structures were relaxed beforehand in our DFT code's r²SCAN. The runs have the one k-point (¼, ¼, 0), 0.2 eV of Gaussian smearing and no spin. The electron goes to the Fermi level, so the cell stays neutral. The hole's periodic images are removed by this study's own model of a Gaussian charge between grounded plates, with the oxide's calculated optical permittivity. The metal's electrons screen the hole, partly on its own atom, whose gain is counted in the bands within about 1 eV of the Fermi level. Holes are made only in the metal and within about 5.5 Å of it, since in so small a cell a further one and its images can pull the oxide's conduction band down to the Fermi level. The defect has the lowest form that a search found near its site, from starts that were built by rule or proposed by learned potentials. It's named as it was built, and its bonds show what it became. Only a few of the added and near atoms have a hole. Most near ones were picked for a bond to an added atom or for the largest change of their potential in our DFT code, so they aren't typical. The Fermi level sets its charge. Its own images are removed by that model too, with the static permittivity and a charge that is fitted to the far atoms' levels. The PAW files are Al_GW, C, F, Hf_sv_GW, O and Ti_sv. Where mixing didn't settle, a run went on by direct minimisation, and any error from FEXCP is that first try's.", "known_errors": "Against measurements, this study's HSE06 values (r²SCAN's at metals) were off on average by 0.32 eV (28.4%) in 55 shifts of atoms at interfaces or defects (with the right sign in 50 of the 51 of 0.3 eV or more), 0.33 eV (12.1%) in 16 shifts between layers (with the right sign in 16 of the 16 of 0.3 eV or more) and 0.42 eV (42% of a typical shift of 1 eV) in 38 lines counted from another element's or from a metal's Fermi level. Our marks are 25% with nine right signs in ten for each of the first two groups, and 0.5 eV for the third. By those, the first misses. Without GeO₂'s values, whose miss led us to change Ge's PAW file, the first group was 0.29 eV (26.6%) off, and the first misses. 49 more measured values have no calculated one. A measured peak's assignment to a bonding is itself often inferred, and some were measured on another shell, as Ga's and Ge's 3d. As a test of the frozen core, HSE06's shifts between gas molecules were set against all-electron ΔSCF in PySCF: F 1s was, on average over 9 shifts, 0.05 eV (3%) off, mostly too large; Ti 2p was, in one shift, 0.29 eV (7%) too large; C 1s was, on average over 6 shifts, 0.09 eV (2%) off, mostly too large. The oxide's binding energies include this model's interface dipole, and are probably too high: against 18 measurements, such stacks' barriers for electrons in our DFT code's HSE06 were 0.8 eV off on average (25%) with oxidised interfaces and 1.3 eV (42%) with stoichiometric ones, mostly too low. In r²SCAN, in two stacks on Ru, a 4 × 4 mesh of k-points lowered the metal's line by 0.12 to 0.13 eV, which can be most of a metal atom's shift, and six of the oxide's by up to 0.06 eV (6% of a shift of 1 eV). In four stacks, twice the area moved eight of the oxide's lines by −0.07 to +0.12 eV. It raised most those whose hole draws part of an electron into the oxide, as happens where the barrier is low. ", "notes": ["With the defect, 4 bonds beyond the defect's own atoms have formed or broken, so the changes include a rearrangement of the stack.", "With spin, our DFT code's r²SCAN gives some of the clean stack's atoms moments of up to 0.7 μB, which these runs lack."], "conventions": "A shift is positive where the binding energy is higher, and counts from a layer's mean line in the clean stack: Ti 2p and C 1s from that of the electrode. A mean line is that of the layer's regular inner atoms, with their mean initial state and the mean screening of up to three of them. In the oxide they are those 3 to 5.5 Å from the metal, which screens them more than it would a thick film, and so unevenly that this zero is uncertain by a few tenths of an eV. A shift's initial-state part is that of the core's Kohn–Sham level in the ground state, and its final-state part is the rest, which comes from how the hole is screened. Each binding energy is calculated as a difference from the same line in a gas, and put on an absolute scale by the measured F 1s at 694.23 eV in HF (as given in Huang, J. Chem. Theory Comput., 20, 7990, 2024), Ti 2p₃/₂ at 465.4 eV in TiCl₄ (as given in Kahk, Faraday Discuss., 236, 364, 2022) and C 1s at 290.91 eV in CH₄ (as given in Huang, J. Chem. Theory Comput., 20, 7990, 2024). A shift uses no measured value. Bader charges are our DFT code's, in r²SCAN, without the hole. Atoms keep their numbers in the clean stack. A depth counts from the plane that divides two layers, which an interface's own atoms can lie on either side of. Added atoms follow the last. A change is an atom's binding energy with the defect, less its own in the clean stack. Places in Å count from the defect's centre, with z across the layers.", "mean_lines_of_the_clean_stack": [{"line": "Ti 2p", "layer": "electrode", "inner_atoms": 10, "of_which_a_hole_counts_in_the_mean": 1, "shift_eV": "the zero", "Ti 2p₃/₂ binding energy from the Fermi level, eV": {"r²SCAN": 454.18, "LAK": 454.11, "PBEsol": 454.59}, "standard_deviation_of_their_initial_state_shifts_in_PBEsol_eV": 0.14}, {"line": "C 1s", "layer": "electrode", "inner_atoms": 16, "of_which_a_hole_counts_in_the_mean": 1, "shift_eV": "the zero", "C 1s binding energy from the Fermi level, eV": {"r²SCAN": 281.98, "LAK": 282.0, "PBEsol": 282.34}, "standard_deviation_of_their_initial_state_shifts_in_PBEsol_eV": 0.04}], "the_same_atoms_in_the_clean_stack": [{"atom": "Ti84", "place": "in the electrode's outer plane at interface 1", "bonds_angstrom": {"C64": 2.09, "O98": 2.363, "Al89": 2.683, "Al83": 2.959, "Al85": 3.122}, "bader_charge": 1.09, "Ti 2p shift, eV": {"r²SCAN": 0.31, "LAK": 0.33, "PBEsol": 0.28}, "parts_of_PBEsol's_shift_eV": {"initial_state": 0.52, "final_state": -0.24}, "Ti 2p₃/₂ binding energy from the Fermi level, eV": {"r²SCAN": 454.49, "LAK": 454.44, "PBEsol": 454.86}}, {"atom": "C73", "place": "2.0 Å into the electrode from the electrode's outer plane at interface 1", "bonds_angstrom": {"Ti79": 2.029, "Ti72": 2.029, "Ti71": 2.048, "Ti74": 2.057, "Ti50": 2.112, "Ti90": 2.166}, "bader_charge": -2.29, "C 1s shift, eV": {"r²SCAN": 0.03, "LAK": 0.03, "PBEsol": 0.03}, "parts_of_PBEsol's_shift_eV": {"initial_state": 0.04, "final_state": -0.01}, "C 1s binding energy from the Fermi level, eV": {"r²SCAN": 282.01, "LAK": 282.03, "PBEsol": 282.37}}], "with_the_defect": [{"place": "2.1 Å into the electrode from the electrode's outer plane at interface 1", "new_bonds_angstrom": {"Ti44–F277": 2.07, "Ti62–F277": 2.08, "Ti63–F277": 2.05, "Ti65–F277": 2.09, "Ti72–F277": 2.05, "Ti84–O106": 2.17, "Ti84–O117": 2.34, "Hf111–O135": 2.54}, "broken_bonds_angstrom": {"Ti84–Al85": 3.73}, "atoms_with_a_hole": [{"atom": "F277", "which": "added", "place": "2.1 Å into the electrode from the electrode's outer plane at interface 1", "bonds_angstrom": {"Ti63": 2.046, "Ti72": 2.054, "Ti44": 2.068, "Ti62": 2.078, "Ti65": 2.094}, "bader_charge": -0.91, "F 1s binding energy from the Fermi level, eV": {"r²SCAN": 687.78, "LAK": 687.76, "PBEsol": 687.76}}, {"atom": "Ti84", "which": "3.2 Å from the defect's centre", "place": "1.0 Å outside the electrode's outer plane at interface 1", "bonds_angstrom": {"O106": 2.171, "O117": 2.342, "O98": 2.388, "Al89": 2.586, "Al83": 3.013, "Ti62": 3.325}, "bader_charge": 1.14, "Ti 2p shift, eV": {"r²SCAN": 0.38, "LAK": 0.33, "PBEsol": 0.45}, "parts_of_PBEsol's_shift_eV": {"initial_state": 0.93, "final_state": -0.48}, "Ti 2p₃/₂ binding energy from the Fermi level, eV": {"r²SCAN": 454.56, "LAK": 454.44, "PBEsol": 455.04}, "change_eV": {"r²SCAN": 0.07, "LAK": 0.0, "PBEsol": 0.18}, "parts_of_PBEsol's_change_eV": {"initial_state": 0.41, "final_state": -0.23}}, {"atom": "C73", "which": "4.1 Å from the defect's centre", "place": "2.0 Å into the electrode from the electrode's outer plane at interface 1", "bonds_angstrom": {"Ti72": 2.014, "Ti79": 2.04, "Ti74": 2.052, "Ti71": 2.056, "Ti50": 2.109, "Ti90": 2.161}, "bader_charge": -2.3, "C 1s shift, eV": {"r²SCAN": 0.11, "LAK": 0.11, "PBEsol": 0.1}, "parts_of_PBEsol's_shift_eV": {"initial_state": 0.11, "final_state": -0.01}, "C 1s binding energy from the Fermi level, eV": {"r²SCAN": 282.09, "LAK": 282.12, "PBEsol": 282.44}, "change_eV": {"r²SCAN": 0.08, "LAK": 0.08, "PBEsol": 0.07}, "parts_of_PBEsol's_change_eV": {"initial_state": 0.06, "final_state": 0.01}}], "near_atoms_angstrom": {"F277": [0.0, 0.0, 0.0], "Ti63": [1.36, -1.51, 0.27], "Ti72": [-1.44, 1.46, 0.17], "Ti44": [-0.13, -0.11, -2.06], "Ti62": [1.48, 1.45, 0.13], "Ti65": [-1.49, -1.44, 0.29], "Ti84": [0.24, 0.69, 3.12], "Al91": [-2.71, 0.1, 2.16], "Al43": [2.85, 0.01, -1.99], "Al45": [-0.06, -2.87, -2.03], "Al49": [0.01, 2.92, -1.96], "Al51": [-2.89, 0.02, -2.02], "Al89": [-0.01, 2.97, 1.91], "Al83": [2.95, -0.03, 2.02], "Al85": [-0.13, -2.91, 2.24], "C58": [2.81, -2.86, 0.08], "C73": [-2.84, 2.91, 0.14]}, "PBEsol's initial-state changes of the near atoms' lines, with no hole, eV": {"Ti63 2p": 0.22, "Ti72 2p": 0.23, "Ti44 2p": 0.08, "Ti62 2p": 0.17, "Ti65 2p": 0.14, "Ti84 2p": 0.41, "Al91 2p": 0.01, "Al43 2p": 0.06, "Al45 2p": 0.04, "Al49 2p": 0.11, "Al51 2p": 0.05, "Al89 2p": -0.09, "Al83 2p": 0.01, "Al85 2p": 0.0, "C58 1s": 0.04, "C73 1s": 0.06}}], "agreement_of_the_functionals_on_the_changes": {"margin": 0.1, "all methods": {"on_each_atom's_sign": {"agree": 0, "disagree": 0, "too_close_to_tell": 2}, "on_each_pair's_order": {"agree": 0, "disagree": 0, "too_close_to_tell": 1}}, "LAK against r²SCAN": {"on_each_atom's_sign": {"agree": 0, "disagree": 0, "too_close_to_tell": 2}, "on_each_pair's_order": {"agree": 0, "disagree": 0, "too_close_to_tell": 1}, "mean_difference": -0.035, "mean_absolute_difference_as_percent_of_the_mean_size": null, "mean_absolute_difference_in_changes_between_atoms_as_percent_of_their_mean_size": null}, "PBEsol against r²SCAN": {"on_each_atom's_sign": {"agree": 0, "disagree": 0, "too_close_to_tell": 2}, "on_each_pair's_order": {"agree": 0, "disagree": 0, "too_close_to_tell": 1}, "mean_difference": 0.05, "mean_absolute_difference_as_percent_of_the_mean_size": null, "mean_absolute_difference_in_changes_between_atoms_as_percent_of_their_mean_size": null}}, "median minutes for one hole on 32 CPUs, with each functional starting from the last one's orbitals": {"PBEsol": 16.6, "r²SCAN": 15.8, "LAK": 27.9}, "run_times": ["single points of the ground state in VASP, in PBEsol, then r²SCAN, then LAK, 2 runs (276 atoms): 4,278 to 4,915 s each on 32 vCPUs (AMD EPYC, Intel Xeon).", "single points with a core hole in VASP, in PBEsol, then r²SCAN, then LAK, 7 runs (276 atoms): 2,118 to 5,164 s each on 32 vCPUs (AMD EPYC, Intel Xeon)."]}